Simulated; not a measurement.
{"defect": "a vacancy of O", "passivant": "H", "place": "1.2 Å into the amorphous Al₂O₃ from interface 2, amorphous Al₂O₃ over amorphous SiO₂", "stack": "amorphous Al₂O₃ on amorphous SiO₂", "series": ["the passivants of one O vacancy (at O114, a vacancy of O) in a stack of amorphous Al₂O₃ on amorphous SiO₂, by the passivant"], "model": "The clean cell has 235 atoms and is 11.0 × 11.0 Å in the plane. It repeats 11 Å of amorphous Al₂O₃ and 13 Å of amorphous SiO₂, with no vacuum. The periodic stack has 11 Å of amorphous Al₂O₃ and 13 Å of amorphous SiO₂, with two abrupt interfaces and no hydrogen. Both glasses were melted and quenched together, with walls to keep their cations from mixing, on the learned potential NEP89, and then annealed on the learned potential PET-MAD, while a restraint kept the layers from polarising along the normal. This one was chosen from 8 that r²SCAN relaxed, by their energies, gaps, built-in fields and odd coordinations. r²SCAN aged it by keeping whichever of 140 local disturbances lowered it, and relaxed its atoms and its period at a fixed area. It is one model of many possible local structures.", "method": "Plane-wave PAW DFT in our DFT code, with waves that fade out about a cutoff of 510 eV and end at 561, the one k-point (¼, ¼, ¼) and 0.01 eV of Gaussian smearing. The meta-GGA r²SCAN and the screened hybrid HSE06 each relaxed all the atoms, at a fixed lattice. The learned potential PET-MAD, which knows no charge, relaxed 58 starts of the bare defect and 44 with the passivant, and proposed their forms. Rough neutral single points, and then the relaxed states' orbitals, suggested which charges could be stable with the Fermi level between about -0.5 and 7.0 eV on HSE06's scale below. No charge past ±4 was tried, nor past ±2 in a cell that differs from the clean one only by an O atom or an added H. r²SCAN relaxed the likeliest forms, and any that were built by rule, with the charge +2, +1, 0, −1 or −2 when bare and +4, +3, +2, +1, 0 or −1 with the passivant. In each charge that the bare defect or the passivated one held, it also relaxed any new form among the lowest two that another learned potential found from those forms and 32 or more distortions. For the bare and the passivated defect that search had two rounds, whose starts and forms are counted together, repeats included. The second had more and other distortions, and handed up to twice as many forms to r²SCAN. The search also started again from lower forms that other searches of this cell had reached. The bare defect's new moves were then tried in the passivated cell too. After that, each cell was started from the other's stable states, with the passivant taken out or put in as ions. HSE06 relaxed the lowest of them, and further starts. Each charge's lowest state was then solved again with a free spin and a search for lower electronic states. A charge counts only if it stays at the defect, and its periodic images are removed by this study's own solution of Komsa and Pasquarello's model for layered dielectrics. The single points are only of the charges that HSE06 holds. So small a cell can't show a shallow level. A layer's band edges are calculated apart, in the same functional on a k-mesh, and lined up by the potential at its inner atoms. They are the bulk material's, and lack a thin layer's confinement, though a monolayer's are those of the lone sheet. A crystal's have r²SCAN's shift from spin–orbit coupling, which nothing else has, and a glass's lie in the tails of its bands. No energy has vibrations or temperature.", "known_errors": "Against 10 measured activation energies of H₂'s reaction with dangling bonds and of the H's loss, with zero-point terms, HSE06 was 0.35 eV off on average (16% of their size). That missed our marks, but beat predicting no change between like cases. The others' mean misses were: HISS 0.36 eV (17%), r²SCAN 0.39 eV (18%). At the Si and Ge of a channel, its barriers counted from H₂ in the gas were on average 0.33 eV too low (21%), and its energies to free an H atom 0.48 eV too high (18%). Some of the measured barriers count from H₂ dissolved in the oxide, which could move that first error by 0.1 eV (6%) either way. Those are all in Si, SiGe, SiC or SiO₂, and no other material's, passivant's or step's energy was checked. r²SCAN's anharmonic X–H stretches were on average 2.6% from 12 measured ones, some of them on free surfaces. That failed our check, as it did no better between like cases than predicting no change. Against 10 measured levels of dangling bonds at Si and SiC under SiO₂, HSE06 was 0.58 eV off on average (28% of the gap). That failed our check, as it did no better between like cases than predicting no change. On Si its +1/0 levels were on average 0.31 eV too low (28%), and its 0/−1 levels 0.13 eV too high (12%). On SiC those of a C adatom over a second-layer C, which may not be the measured centre, were 2.01 eV too high (62%). Against 46 measured levels of main-group defects in bulk crystals, placed in the middle of such stacks' channels, HSE06 gave a value for 43, and was 0.13 eV off on average (7% of the gap). That missed our marks, but beat predicting no change between like cases. Against 24 measured levels of transition metals placed likewise, HSE06 was 0.18 eV off on average (13% of the gap). That passed our check. Against 9 measured levels in insulators, which are less surely assigned, HSE06 gave a value for 7, and was 0.54 eV off on average (8% of the insulator's calculated gap), mostly too low. That missed our marks, but beat predicting no change between like cases. Against 36 measured valence offsets at insulators, HSE06 was 0.73 eV off on average (36% of their size), mostly too low. That missed our marks, but beat predicting no change between like cases. HSE06's isotropic hyperfine couplings were a median of 22% from 9 measured ones. That missed our marks, but beat predicting no change between like cases. A 4×4 k-mesh moved r²SCAN's formation energies of seven defects by up to 0.03 eV (about 1%) in a stack on Si that is 12 Å wide, and a Si vacancy's by 0.18 eV (about 5%) in one of 11 Å. The search for forms had one round unless the method says two, and it can miss a lower one, above all in a glass. After one round, a harder search put some charge over 0.1 eV lower in r²SCAN in 18 of 70 random defects, by 0.55 eV on average (19% of those formation energies) and up to 1.3. After two, a third round did so in 8 of 50 others, by 0.47 eV on average (23% of those formation energies) and up to 1.0. A state with fewer than two unpaired electrons had our DFT code's light search for lower electronic states, and its standard one lowered none of 180 such states. In 139 defects, VASP's r²SCAN levels on the same structures differed by 0.02 eV on average (0.8% of the first layer's HSE06 gap). In 73 cases drawn at random, a wider search from another seed found a passivated form over 0.1 eV lower in r²SCAN for 21, by up to 3.44 eV (74% of its binding energy). In 69 cases, VASP's r²SCAN binding energy on the same structures differed by 0.03 eV on average (0.5%).", "notes": ["In HSE06's charge +3 the passivant has left the vacancy's neighbours, and bonds only to O89. That charge's energies and levels are those of the open vacancy with the passivant beside it.", "In HSE06's charge +2 the passivant has left the vacancy's neighbours, and bonds only to O181. That charge's energies and levels are those of the open vacancy with the passivant beside it.", "This site's other passivants may count from the higher form, so their energies needn't compare with these.", "The lone interstitial: In HSE06's charge +1 it brings the new bond O209–H236. In HSE06's charge −1 it brings the new bond Si151–H236. In HSE06's charge 0 the defect's rebonding has left Si138 short of a bond, about 4 Å away and 6.1 Å into the amorphous SiO₂ from interface 1, amorphous Al₂O₃ under amorphous SiO₂. In charge 0 an unpaired electron is centred there. A carrier on such an atom counts as staying at the defect, but the place given and the model of the images don't follow it there. ", "Bare: In r²SCAN charge +2 lies 0.64 eV lower, by its relaxation alone, once the defect has moved to a site nearby, which isn't counted here.", "Bare: In HSE06 these atoms have left their sites in the clean stack, by up to 1.6 Å: in charge +2, Si135; in charge +1 and 0, O99. The energies and levels of such a charge include that rearrangement.", "Bare: In charge −2 the atoms ended in different forms in HSE06 and r²SCAN, so part of their difference is one of structure.", "Bare: In HSE06's charge +1 and 0 the stack has rebonded well beyond the defect, and an atom over 5 Å away has moved by over 1 Å. Its energy and levels include that rearrangement.", "Bare: No vacancy was annealed. An ionic glass can close up around an ionised one, so charge +2 may reach lower forms, which would raise its levels. In two bulk cells of amorphous IGZO, anneals gained 0.5 to 0.9 eV, though much of that may have been the glass's own ageing.", "Bare: A level within about 1 eV of an edge of amorphous Al₂O₃ may be that of a carrier which the glass traps by itself, beside the defect.", "Bare: At a level outside the gap of amorphous Al₂O₃, one of the two charges would in time give its carrier to those bands. It stays at the defect here, since this thin cell's gap is wider or its own atoms hold it.", "With the passivant: In HSE06 these atoms have left their sites in the clean stack, by up to 2.1 Å: in charge +3 and +2, Si135; in charge +1, O99. The energies and levels of such a charge include that rearrangement.", "With the passivant: In HSE06's charge +3, +2 and +1 the stack has rebonded well beyond the defect, and an atom over 5 Å away has moved by over 1 Å. Its energy and levels include that rearrangement.", "With the passivant: A level within about 1 eV of an edge of amorphous Al₂O₃ may be that of a carrier which the glass traps by itself, beside the defect."], "conventions": "Edges, levels and orbitals count from each functional's own valence edge of amorphous Al₂O₃, where that layer comes nearest to the bare defect, though a lone interstitial inside that layer counts from the edge at its own place. A built-in field makes that edge vary with depth, which moves any energy that changes the charge. A binding energy is what it takes to remove the passivant, and a reaction energy is negative where passivation gives energy off. An energy at an edge or at mid-gap has the Fermi level there in amorphous Al₂O₃, and each defect in its lowest held charge. Atoms keep their numbers in the clean stack, added ones follow those, and z runs across the layers. Each near atom is at its periodic image nearest the defect, so a bond may cross the cell's edge. An IAO charge is an atom's charge in our DFT code's intrinsic atomic orbitals.", "band_edges_eV": {"HSE06": {"amorphous Al₂O₃": {"valence": 0.0, "conduction": 5.44}, "amorphous SiO₂": {"valence": -0.48, "conduction": 6.99}}, "HISS": {"amorphous Al₂O₃": {"valence": 0.0, "conduction": 6.51}, "amorphous SiO₂": {"valence": -0.54, "conduction": 8.0}}, "TASK": {"amorphous Al₂O₃": {"valence": 0.0, "conduction": 6.12}, "amorphous SiO₂": {"valence": -0.61, "conduction": 7.88}}, "r²SCAN": {"amorphous Al₂O₃": {"valence": 0.0, "conduction": 4.37}, "amorphous SiO₂": {"valence": -0.47, "conduction": 5.89}}}, "binding_energy_eV": {"against a free H atom": {"with both in charge +1": {"HSE06": 3.99, "HISS": 4.13, "r²SCAN": 3.95}, "with both in charge 0": {"r²SCAN": 1.24}, "with both in charge −1": {"HSE06": 3.2, "HISS": 3.29, "r²SCAN": 3.27}, "at the valence edge": {"HSE06": 4.74, "HISS": 5.4, "r²SCAN": 3.83}, "at mid-gap": {"HSE06": 2.66, "HISS": 2.73, "r²SCAN": 3.0}, "at the conduction edge": {"HSE06": 3.11, "HISS": 3.02, "r²SCAN": 3.1}}, "against interstitial H, as found at one place 4.3 Å into the amorphous SiO₂": {"at the valence edge, where HSE06 gives that the charge +1": {"HSE06": -0.19, "r²SCAN": -0.25}, "at mid-gap, where HSE06 gives that the charge +1": {"HSE06": 0.45, "r²SCAN": 1.11}}}, "reaction_energy_at_mid-gap_eV": {"exchanging atoms with H₂ molecules": {"HSE06": -0.39, "HISS": -0.47, "r²SCAN": -0.67}}, "effect on the gap of amorphous Al₂O₃": {"bare, it has a deep level in the gap; with the passivant, it has a deep level in the gap, but in charge +3 the passivant has left the vacancy": ["HSE06", "HISS", "TASK", "r²SCAN"]}, "lowest_held_charges_as_the_Fermi_level_rises_through_that_gap": {"bare": {"HSE06": ["+2", "0", "−2"], "HISS": ["+2", "0", "−2"], "TASK": ["+2", "0", "−1", "−2"], "r²SCAN": ["+2", "0"]}, "passivated": {"HSE06": ["+3", "+1", "−1"], "HISS": ["+3", "+1", "−1"], "TASK": ["+3", "+1", "−1"], "r²SCAN": ["+3", "+1", "−1"]}}, "charge_transition_levels_eV": {"bare": {"+2/+1, which are never the lowest together in HSE06": {"HSE06": 4.05, "HISS": 4.65, "TASK": 4.03, "r²SCAN": 3.14}, "+2/0": {"HSE06": 3.17, "HISS": 3.81, "TASK": 3.03, "r²SCAN": 2.36}, "+1/0, which are never the lowest together in HSE06": {"HSE06": 2.29, "HISS": 2.97, "TASK": 2.04, "r²SCAN": 1.57}, "0/−1, which are never the lowest together in HSE06": {"HSE06": 5.48, "HISS": 6.38, "TASK": 4.32, "r²SCAN": 4.54}, "0/−2": {"HSE06": 5.41, "HISS": 6.31, "TASK": 4.65, "r²SCAN": 4.53}, "−1/−2, which are never the lowest together in HSE06": {"HSE06": 5.35, "HISS": 6.24, "TASK": 4.97, "r²SCAN": 4.52}}, "passivated": {"+3/+2, which are never the lowest together in HSE06": {"HSE06": 3.47, "HISS": 4.13, "TASK": 2.63, "r²SCAN": 2.49}, "+3/+1": {"HSE06": 2.4, "HISS": 2.96, "TASK": 1.92, "r²SCAN": 1.51}, "+2/+1, which are never the lowest together in HSE06": {"HSE06": 1.33, "HISS": 1.8, "TASK": 1.22, "r²SCAN": 0.53}, "+1/0, which are never the lowest together in HSE06": {"HSE06": 5.33, "HISS": 6.27, "TASK": 4.0, "r²SCAN": 4.29}, "+1/−1": {"HSE06": 4.28, "HISS": 5.09, "TASK": 3.44, "r²SCAN": 3.4}, "0/−1, which are never the lowest together in HSE06": {"HSE06": 3.22, "HISS": 3.92, "TASK": 2.89, "r²SCAN": 2.52}}}, "agreement_of_the_functionals": {"spread_of_the_binding_energy_at_mid-gap": "0.34 eV, or 13% of HSE06's binding energy", "all_give_the_reaction_with_the_elements_one_sign": true}, "bare_at_mid-gap_in_HSE06": [{"charge": "+2", "net_spin_moment_mu_B": 0, "atoms": [{"atom": "Si135", "bonds_angstrom": {"O229": 1.569, "O68": 1.617, "O181": 1.654, "O209": 1.745}, "bond_angles_degrees": [101.6, 108.6, 109.3, 110.7, 112.6, 113.5], "iao_charge": 1.84, "iao_charge_in_the_clean_stack": 1.82}, {"atom": "Al12", "bonds_angstrom": {"O202": 1.723, "O234": 1.785, "O120": 1.938, "O102": 1.962, "O227": 2.005}, "iao_charge": 1.39, "iao_charge_in_the_clean_stack": 1.39}, {"atom": "Al51", "bonds_angstrom": {"O89": 1.702, "O82": 1.763, "O172": 1.83, "O73": 1.847}, "bond_angles_degrees": [91.7, 98.8, 108.5, 111.7, 113.0, 131.7], "iao_charge": 1.36, "iao_charge_in_the_clean_stack": 1.36}, {"atom": "Al29", "bonds_angstrom": {"O230": 1.718, "O217": 1.73, "O185": 1.746, "O111": 1.765}, "bond_angles_degrees": [92.8, 103.7, 104.5, 108.0, 112.8, 130.6], "iao_charge": 1.36, "iao_charge_in_the_clean_stack": 1.32}, {"atom": "O123", "bonds_angstrom": {"Al27": 1.788, "Al41": 1.832, "Al16": 1.996}, "bond_angles_degrees": [94.8, 99.5, 121.5], "iao_charge": -0.89, "iao_charge_in_the_clean_stack": -0.9}, {"atom": "Al35", "bonds_angstrom": {"O234": 1.689, "O67": 1.745, "O183": 1.746, "O59": 1.819}, "bond_angles_degrees": [90.8, 92.2, 104.7, 113.4, 121.1, 135.2], "iao_charge": 1.37, "iao_charge_in_the_clean_stack": 1.36}, {"atom": "O227", "bonds_angstrom": {"Al24": 1.714, "Al48": 1.754, "Al12": 2.005}, "bond_angles_degrees": [94.7, 119.4, 143.9], "iao_charge": -0.92, "iao_charge_in_the_clean_stack": -0.91}], "distances_across_the_defect_angstrom": {"Al12–Al51": 4.71, "Si135–Al51": 5.0, "Si135–Al12": 5.01}, "new_bonds_angstrom": {"Al12–O102": 1.96, "Al12–O227": 2.01, "Al16–O123": 2.0, "Al18–O92": 2.19, "Al33–O113": 2.05, "Al35–O59": 1.82, "Al51–O73": 1.85, "Si135–O209": 1.74}, "broken_bonds_angstrom": {"Al29–O123": 2.78, "Al35–O227": 3.08}, "largest_move_of_a_host_atom_angstrom": {"within 5 Å": 1.61, "beyond": 0.59}, "included_correction_for_periodic_images_eV": 0.35}], "passivated_in_HSE06": [{"charge": "+3", "net_spin_moment_mu_B": 0, "atoms": [{"atom": "H236", "bonds_angstrom": {"O89": 0.979}, "iao_charge": 0.4}, {"atom": "Al29", "bonds_angstrom": {"O230": 1.722, "O217": 1.728, "O185": 1.749, "O111": 1.77}, "bond_angles_degrees": [92.9, 104.4, 105.2, 108.2, 111.7, 130.4], "iao_charge": 1.36, "iao_charge_in_the_clean_stack": 1.32}, {"atom": "O123", "bonds_angstrom": {"Al27": 1.779, "Al41": 1.835, "Al16": 2.006}, "bond_angles_degrees": [95.9, 99.4, 122.4], "iao_charge": -0.89, "iao_charge_in_the_clean_stack": -0.9}, {"atom": "Al30", "bonds_angstrom": {"O177": 1.707, "O96": 1.768, "O60": 1.773, "O194": 1.832}, "bond_angles_degrees": [85.7, 94.3, 95.8, 110.9, 118.7, 149.5], "iao_charge": 1.39, "iao_charge_in_the_clean_stack": 1.33}, {"atom": "O175", "bonds_angstrom": {"Al25": 1.791, "Al20": 1.924, "Al36": 1.938}, "bond_angles_degrees": [91.4, 96.7, 119.2], "iao_charge": -0.89, "iao_charge_in_the_clean_stack": -0.85}, {"atom": "Al35", "bonds_angstrom": {"O234": 1.692, "O67": 1.745, "O183": 1.747, "O59": 1.815}, "bond_angles_degrees": [90.8, 92.6, 104.3, 112.2, 119.7, 137.8], "iao_charge": 1.37, "iao_charge_in_the_clean_stack": 1.36}, {"atom": "O227", "bonds_angstrom": {"Al24": 1.71, "Al48": 1.754, "Al12": 2.006}, "bond_angles_degrees": [93.6, 119.8, 143.6], "iao_charge": -0.92, "iao_charge_in_the_clean_stack": -0.91}], "new_bonds_angstrom": {"Al12–O102": 1.97, "Al12–O227": 2.01, "Al16–O123": 2.01, "Al18–O92": 2.18, "Al33–O113": 1.97, "Al35–O59": 1.81, "Al51–O73": 1.77, "O89–H236": 0.98, "Si135–O209": 1.72}, "broken_bonds_angstrom": {"Al29–O123": 2.78, "Al30–O175": 2.78, "Al35–O227": 3.14}, "largest_move_of_a_host_atom_angstrom": {"within 5 Å": 1.66}, "included_correction_for_periodic_images_eV": 0.78}, {"charge": "+2", "net_spin_moment_mu_B": 1, "atoms": [{"atom": "H236", "bonds_angstrom": {"O181": 0.97}, "iao_charge": 0.41}, {"atom": "Si135", "bonds_angstrom": {"O68": 1.61, "O229": 1.644, "O202": 1.749}, "bond_angles_degrees": [103.9, 107.9, 111.3], "iao_charge": 1.42, "iao_charge_in_the_clean_stack": 1.82}, {"atom": "Al30", "bonds_angstrom": {"O177": 1.706, "O96": 1.774, "O60": 1.783, "O194": 1.827}, "bond_angles_degrees": [85.5, 95.4, 96.3, 108.7, 115.3, 151.9], "iao_charge": 1.39, "iao_charge_in_the_clean_stack": 1.33}, {"atom": "O175", "bonds_angstrom": {"Al25": 1.82, "Al20": 1.911, "Al36": 1.935}, "bond_angles_degrees": [90.7, 97.1, 120.4], "iao_charge": -0.89, "iao_charge_in_the_clean_stack": -0.85}, {"atom": "Al35", "bonds_angstrom": {"O234": 1.701, "O67": 1.743, "O183": 1.751, "O59": 1.843}, "bond_angles_degrees": [90.6, 92.7, 104.4, 111.1, 116.1, 141.4], "iao_charge": 1.37, "iao_charge_in_the_clean_stack": 1.36}, {"atom": "O227", "bonds_angstrom": {"Al24": 1.766, "Al48": 1.798, "Al12": 1.929}, "bond_angles_degrees": [95.2, 121.2, 140.3], "iao_charge": -0.9, "iao_charge_in_the_clean_stack": -0.91}, {"atom": "Al37", "bonds_angstrom": {"O101": 1.689, "O99": 1.795, "O221": 1.795, "O100": 1.832}, "bond_angles_degrees": [82.8, 92.9, 95.4, 119.4, 122.4, 132.8], "iao_charge": 1.37, "iao_charge_in_the_clean_stack": 1.35}, {"atom": "O197", "bonds_angstrom": {"Si155": 1.595, "Al27": 1.733}, "bond_angles_degrees": [159.6], "iao_charge": -0.92, "iao_charge_in_the_clean_stack": -0.89}], "new_bonds_angstrom": {"Al5–O89": 2.13, "Al12–O102": 1.92, "Al12–O227": 1.93, "Al33–O113": 2.05, "Al35–O59": 1.84, "Al51–O73": 1.84, "Si135–O202": 1.75, "O181–H236": 0.97}, "broken_bonds_angstrom": {"Al30–O175": 2.8, "Al35–O227": 3.21, "Al37–O197": 3.07, "Si135–O181": 3.78}, "largest_move_of_a_host_atom_angstrom": {"within 5 Å": 2.1, "beyond": 1.26}, "hirshfeld_spins": {"Si135": 0.69}, "hyperfine_couplings_MHz": [{"atom": "Si135", "isotope": "Si-29", "isotropic": -1435.8, "principal_values": [-1555.3, -1376.3, -1375.8]}, {"atom": "O68", "isotope": "O-17", "isotropic": -85.6, "principal_values": [-101.7, -78.1, -77.1]}, {"atom": "O202", "isotope": "O-17", "isotropic": -77.1, "principal_values": [-99.5, -66.1, -65.8]}, {"atom": "O229", "isotope": "O-17", "isotropic": -65.4, "principal_values": [-89.7, -53.8, -52.8]}], "localised_orbitals": [{"eV": 0.52, "spin": "up", "filling": 1.0, "share_on_the_near_atoms": 0.82, "largest_shares": {"Si135": 0.63}}, {"eV": 3.98, "spin": "down", "filling": 0.0, "share_on_the_near_atoms": 0.77, "largest_shares": {"Si135": 0.6}}], "included_correction_for_periodic_images_eV": 0.19}, {"charge": "+1", "net_spin_moment_mu_B": 0, "atoms": [{"atom": "H236", "bonds_angstrom": {"Si135": 1.454}, "iao_charge": -0.18}, {"atom": "Al29", "bonds_angstrom": {"O230": 1.717, "O185": 1.737, "O217": 1.743, "O111": 1.759}, "bond_angles_degrees": [91.2, 104.5, 106.8, 107.6, 109.5, 132.5], "iao_charge": 1.37, "iao_charge_in_the_clean_stack": 1.32}, {"atom": "O123", "bonds_angstrom": {"Al27": 1.765, "Al41": 1.844, "Al16": 1.962}, "bond_angles_degrees": [94.5, 100.0, 121.7], "iao_charge": -0.9, "iao_charge_in_the_clean_stack": -0.9}, {"atom": "Al35", "bonds_angstrom": {"O234": 1.688, "O67": 1.725, "O183": 1.737, "O59": 1.815}, "bond_angles_degrees": [90.6, 92.0, 109.3, 118.6, 120.7, 121.7], "iao_charge": 1.36, "iao_charge_in_the_clean_stack": 1.36}, {"atom": "O227", "bonds_angstrom": {"Al24": 1.743, "Al12": 1.778, "Al48": 1.943}, "bond_angles_degrees": [113.5, 123.0, 123.4], "iao_charge": -0.91, "iao_charge_in_the_clean_stack": -0.91}, {"atom": "Al37", "bonds_angstrom": {"O101": 1.683, "O221": 1.765, "O100": 1.803, "O197": 1.831}, "bond_angles_degrees": [85.0, 94.6, 107.1, 114.8, 117.0, 132.6], "iao_charge": 1.39, "iao_charge_in_the_clean_stack": 1.35}, {"atom": "O99", "bonds_angstrom": {"Al5": 1.736, "Al3": 1.849, "Al48": 1.923}, "bond_angles_degrees": [96.4, 122.0, 140.0], "iao_charge": -0.91, "iao_charge_in_the_clean_stack": -0.92}], "new_bonds_angstrom": {"Al12–O227": 1.78, "Al16–O123": 1.96, "Al35–O59": 1.82, "Al48–O99": 1.92, "Al51–O73": 1.95, "Si135–H236": 1.45}, "broken_bonds_angstrom": {"Al29–O123": 2.74, "Al35–O227": 2.84, "Al37–O99": 3.84}, "largest_move_of_a_host_atom_angstrom": {"within 5 Å": 0.96, "beyond": 1.57}, "included_correction_for_periodic_images_eV": 0.01, "near_atoms_angstrom": {"H236": [-0.11, 0.12, 0.41], "Si135": [0.79, 0.82, -0.5], "O68": [1.69, -0.32, -1.26], "O202": [-1.07, -1.55, -1.28], "O229": [0.02, 1.85, -1.44], "O181": [1.9, 1.72, 0.4], "O120": [1.19, -2.34, 0.37], "Al12": [-0.51, -2.73, -0.19], "O89": [-0.27, 1.77, 2.14], "Si163": [2.39, -1.49, -0.37], "O234": [-0.87, -2.52, 1.54], "Al51": [-0.71, 0.43, 3.07], "O197": [-3.21, -0.38, -0.31], "O111": [3.06, -0.65, 0.92], "Si155": [-2.64, -1.39, -1.6], "Al43": [1.31, 2.42, 2.01], "Si153": [-1.35, 2.66, -1.75], "O100": [-2.43, 2.43, -0.47], "Al27": [-3.6, -0.19, 1.47], "Al37": [-3.82, 1.3, -0.71], "O227": [-1.52, -4.17, -0.46], "O217": [2.41, -2.37, 3.0], "Al35": [-2.14, -3.41, 2.21], "Al5": [-2.53, 3.81, 0.77], "O221": [-4.32, 1.35, 0.98], "Al29": [3.77, -1.58, 2.24], "O67": [-3.51, -3.31, 1.18], "Al16": [-3.25, -0.98, 4.07], "O101": [-4.66, 1.43, -2.16], "O230": [3.95, -0.52, 3.58], "O123": [-4.55, -1.14, 2.62], "Al48": [-3.46, -4.12, -0.45], "Al24": [-0.6, 5.36, -0.62], "O59": [-3.08, -2.76, 3.63], "O185": [4.78, -2.83, 1.59], "O183": [-1.76, -4.85, 3.1], "Al41": [-4.68, -2.97, 2.49], "O99": [-3.55, 5.04, 0.11], "Al3": [-5.39, 4.94, 0.18]}}, {"charge": "0", "net_spin_moment_mu_B": 1, "atoms": [{"atom": "H236", "bonds_angstrom": {"Si135": 1.474}, "iao_charge": -0.16}, {"atom": "Al51", "bonds_angstrom": {"O82": 1.812, "O172": 1.843, "O89": 1.87}, "bond_angles_degrees": [105.7, 108.0, 125.4], "iao_charge": 0.98, "iao_charge_in_the_clean_stack": 1.36}], "new_bonds_angstrom": {"Al5–O89": 2.07, "Al12–O102": 1.89, "Si135–H236": 1.47}, "largest_move_of_a_host_atom_angstrom": {"within 5 Å": 1.04, "beyond": 0.32}, "hirshfeld_spins": {"Al51": 0.43, "Si135": 0.07}, "hyperfine_couplings_MHz": [{"atom": "Al51", "isotope": "Al-27", "isotropic": 1243.7, "principal_values": [1209.6, 1210.3, 1311.2]}, {"atom": "Si135", "isotope": "Si-29", "isotropic": -233.9, "principal_values": [-254.4, -223.9, -223.5]}, {"atom": "O172", "isotope": "O-17", "isotropic": -94.0, "principal_values": [-106.9, -88.1, -87.2]}, {"atom": "O82", "isotope": "O-17", "isotropic": -95.2, "principal_values": [-106.2, -90.0, -89.5]}], "localised_orbitals": [{"eV": 4.0, "spin": "up", "filling": 1.0, "share_on_the_near_atoms": 0.79, "largest_shares": {"Al51": 0.38, "H236": 0.17, "O172": 0.06, "O82": 0.06}}], "included_correction_for_periodic_images_eV": -0.01}, {"charge": "−1", "net_spin_moment_mu_B": 0, "atoms": [{"atom": "H236", "bonds_angstrom": {"Al51": 1.616, "Al12": 1.729}, "bond_angles_degrees": [116.7], "iao_charge": -0.26}], "new_bonds_angstrom": {"Al12–Si135": 2.46, "Al12–H236": 1.73, "Al51–H236": 1.62}, "largest_move_of_a_host_atom_angstrom": {"within 5 Å": 0.53, "beyond": 0.42}, "localised_orbitals": [{"eV": 2.16, "spin": "both", "filling": 1.0, "share_on_the_near_atoms": 0.74, "largest_shares": {"Si135": 0.35, "Al12": 0.14, "H236": 0.11, "O68": 0.09}}], "included_correction_for_periodic_images_eV": 0.16}], "hydrogen's_vibrations_in_r²SCAN": {"charge": "+1", "stretches_with_only_that_bond's_atoms_moving_per_cm": [{"bond": "Si135–H236", "length_angstrom": 1.456, "with_H": {"harmonic": 2353, "anharmonic_fundamental": 2284}, "with_D": {"harmonic": 1693, "anharmonic_fundamental": 1657}}], "harmonic_modes_of_its_H_with_all_other_atoms_held_per_cm": [820, 947, 2316], "their_zero_point_energy_eV": {"H": 0.253, "D": 0.179}}, "higher_forms_with_the_passivant": {"charge +3": {"HSE06": [{"eV_higher": 0.29, "net_spin_moment_mu_B": 0, "new_bonds_angstrom": {"Al12–O102": 1.89, "Al33–O113": 1.94, "Al51–O73": 1.78, "O89–H236": 0.98, "Si135–O209": 1.72}, "broken_bonds_angstrom": {"Al9–O113": 2.46, "Al30–O175": 2.78, "Al45–O73": 2.3}}, {"eV_higher": 0.52, "net_spin_moment_mu_B": 0, "new_bonds_angstrom": {"Al5–O89": 2.13, "Al12–O102": 1.91, "Al33–O113": 2.0, "Al51–O73": 1.82, "O74–H236": 0.98, "Si135–O209": 1.73}, "broken_bonds_angstrom": {"Al21–O120": 2.73, "Al30–O175": 2.84}}], "r²SCAN": [{"eV_higher": 0.28, "net_spin_moment_mu_B": 0, "new_bonds_angstrom": {"Al12–O102": 1.88, "Al33–O113": 1.98, "Al51–O73": 1.79, "O89–H236": 0.98, "Si135–O209": 1.72}, "broken_bonds_angstrom": {"Al9–O113": 2.32, "Al30–O175": 2.7}}, {"eV_higher": 0.44, "net_spin_moment_mu_B": 0, "new_bonds_angstrom": {"Al5–O89": 1.88, "Al12–O102": 1.87, "Al12–O227": 2.01, "Al16–O123": 2.03, "Al18–O92": 2.18, "Al33–O113": 2.01, "Al35–O59": 1.82, "Al51–O73": 1.79, "Si135–O209": 1.73, "O197–H236": 0.98}, "broken_bonds_angstrom": {"Al5–O99": 2.56, "Al29–O123": 2.79, "Al30–O175": 2.87, "Al35–O227": 3.0, "Al37–O197": 3.31}}, {"eV_higher": 0.56, "net_spin_moment_mu_B": 0, "new_bonds_angstrom": {"Al5–O89": 1.9, "Al12–O102": 1.85, "Al33–O113": 2.0, "Al51–O73": 1.8, "Si135–O209": 1.73, "O197–H236": 0.99}, "broken_bonds_angstrom": {"Al5–O99": 2.43, "Al30–O175": 2.83, "Al37–O197": 3.05}}, {"eV_higher": 0.65, "net_spin_moment_mu_B": 0, "new_bonds_angstrom": {"Al5–O89": 2.17, "Al12–O102": 1.93, "Al12–O227": 1.95, "Al16–O123": 2.0, "Al18–O92": 2.19, "Al33–O113": 2.01, "Al35–O59": 1.83, "Al51–O73": 1.81, "Si135–O209": 1.73}, "broken_bonds_angstrom": {"Al21–O120": 2.88, "Al29–O123": 2.75, "Al30–O175": 2.81, "Al35–O227": 2.99}}, {"eV_higher": 0.85, "net_spin_moment_mu_B": 0, "new_bonds_angstrom": {"Al5–O89": 2.08, "Al12–O102": 1.89, "Al17–O221": 2.0, "Al33–O113": 2.01, "Al43–O97": 1.9, "Al51–O73": 1.8, "O89–H236": 0.97, "Si135–O209": 1.74}, "broken_bonds_angstrom": {"Al28–O186": 2.3, "Al30–O175": 2.74, "Al43–O89": 3.28}}, {"eV_higher": 1.93, "net_spin_moment_mu_B": 0, "new_bonds_angstrom": {"Al5–O89": 2.07, "Al12–O102": 1.88, "Al12–O227": 1.9, "Al33–O113": 2.03, "Al35–O59": 1.84, "Al51–O73": 1.82, "Si135–O202": 1.61, "O181–H236": 0.97}, "broken_bonds_angstrom": {"Al30–O175": 2.82, "Al35–O227": 3.26, "Al37–O197": 3.07, "Si135–O181": 3.52}}]}, "charge +2": {"r²SCAN": [{"eV_higher": 1.68, "net_spin_moment_mu_B": 1, "new_bonds_angstrom": {"Al12–O102": 1.89, "Al51–H236": 1.82, "Si135–O209": 1.74}}]}, "charge +1": {"HSE06": [{"eV_higher": 0.21, "net_spin_moment_mu_B": 0, "new_bonds_angstrom": {"Al5–O89": 2.07, "Al12–O102": 1.87, "Al33–O113": 2.08, "Al51–O73": 1.85, "Si135–H236": 1.46}, "broken_bonds_angstrom": {"Al30–O175": 2.73, "Al37–O197": 2.84}}], "r²SCAN": [{"eV_higher": 0.11, "net_spin_moment_mu_B": 0, "new_bonds_angstrom": {"Al5–O89": 2.05, "Al12–O102": 1.87, "Al33–O113": 2.09, "Al51–O73": 1.86, "Si135–H236": 1.46}, "broken_bonds_angstrom": {"Al30–O175": 2.65, "Al37–O197": 2.85}}, {"eV_higher": 0.92, "net_spin_moment_mu_B": 0, "new_bonds_angstrom": {"Al5–O89": 1.83, "Al12–O102": 1.9, "Al51–H236": 1.57, "Si135–O209": 1.74}, "broken_bonds_angstrom": {"Al5–O99": 2.73, "Al37–O197": 2.74}}, {"eV_higher": 1.04, "net_spin_moment_mu_B": 0, "new_bonds_angstrom": {"Al3–O74": 2.15, "Al12–O227": 1.77, "Al35–O59": 1.84, "Al48–O99": 1.89, "Al51–Si135": 2.59, "Al51–O234": 2.09, "O89–H236": 0.97}, "broken_bonds_angstrom": {"Al35–O227": 2.82, "Al37–O99": 3.88}}, {"eV_higher": 1.22, "net_spin_moment_mu_B": 0, "new_bonds_angstrom": {"Al3–O74": 2.22, "Al12–O102": 2.02, "Al12–O227": 1.82, "Al16–O123": 1.99, "Al35–O59": 1.8, "Al48–O99": 1.94, "Al51–Si135": 2.57, "Si135–O202": 1.79, "O181–H236": 0.96}, "broken_bonds_angstrom": {"Al29–O123": 2.62, "Al35–O227": 3.08, "Al37–O99": 3.76, "Si135–O181": 3.19}}, {"eV_higher": 1.33, "net_spin_moment_mu_B": 0, "new_bonds_angstrom": {"Al12–O102": 1.95, "Al12–O227": 2.0, "Al16–O123": 2.01, "Al35–O59": 1.82, "Al51–Si135": 2.6, "O89–H236": 0.97}, "broken_bonds_angstrom": {"Al29–O123": 2.47, "Al35–O227": 2.98}}, {"eV_higher": 1.39, "net_spin_moment_mu_B": 0, "new_bonds_angstrom": {"Al5–O89": 1.87, "Al12–O102": 1.82, "Al33–O113": 2.15, "Al51–O73": 1.86, "Si135–O202": 1.78, "Si135–H236": 1.46}, "broken_bonds_angstrom": {"Al5–O99": 2.46, "Al37–O197": 3.01, "Si135–O181": 2.93}}, {"eV_higher": 1.44, "net_spin_moment_mu_B": 0, "new_bonds_angstrom": {"Al3–O74": 2.23, "Al12–O102": 2.03, "Al12–O227": 1.81, "Al16–O123": 2.02, "Al35–O59": 1.81, "Al48–O99": 1.93, "Al51–Si135": 2.54, "O202–H236": 0.98}, "broken_bonds_angstrom": {"Al29–O123": 2.53, "Al35–O227": 2.95, "Al37–O99": 3.8}}, {"eV_higher": 1.93, "net_spin_moment_mu_B": 0, "new_bonds_angstrom": {"Al5–O89": 1.83, "Al12–O102": 1.83, "Al51–Si135": 2.66, "O202–H236": 0.97}, "broken_bonds_angstrom": {"Al5–O99": 2.74, "Al37–O197": 3.06}}, {"eV_higher": 2.05, "net_spin_moment_mu_B": 0, "new_bonds_angstrom": {"Al5–O89": 1.88, "Al12–O102": 1.86, "Al51–Si135": 2.7, "O197–H236": 0.99}, "broken_bonds_angstrom": {"Al5–O99": 2.44, "Al37–O197": 3.03}}, {"eV_higher": 2.42, "net_spin_moment_mu_B": 0, "new_bonds_angstrom": {"Al12–O102": 1.95, "Al12–O227": 1.82, "Al16–O123": 1.99, "Al35–O59": 1.8, "Al48–O99": 1.96, "Al51–Si135": 2.6, "O234–H236": 0.98}, "broken_bonds_angstrom": {"Al29–O123": 2.53, "Al35–O227": 2.81, "Al37–O99": 3.82}}]}, "charge 0": {"r²SCAN": [{"eV_higher": 0.08, "net_spin_moment_mu_B": 1, "new_bonds_angstrom": {"Al12–Al51": 2.77, "Al12–H236": 1.91, "Si135–H236": 1.5}}, {"eV_higher": 0.17, "net_spin_moment_mu_B": 1, "new_bonds_angstrom": {"Al12–H236": 1.64, "Al51–H236": 1.65}}, {"net_spin_moment_mu_B": 1, "new_bonds_angstrom": {"Al12–Al51": 2.76, "Al12–Si135": 2.48, "O120–H236": 1.0}, "broken_bonds_angstrom": {"Al21–O120": 3.04}}, {"eV_higher": 1.16, "net_spin_moment_mu_B": 1, "new_bonds_angstrom": {"Al3–O74": 2.11, "Al12–Al51": 2.62, "Al12–Si135": 2.47, "O202–H236": 0.96}, "broken_bonds_angstrom": {"Al37–O197": 2.98}}, {"eV_higher": 1.76, "net_spin_moment_mu_B": 1, "new_bonds_angstrom": {"Al12–Al51": 2.64, "Al12–Si135": 2.5, "Al35–O79": 2.09, "O234–H236": 0.97}}]}, "charge −1": {"r²SCAN": [{"eV_higher": 0.37, "net_spin_moment_mu_B": 0, "new_bonds_angstrom": {"Al3–O74": 2.16, "Al12–Si135": 2.46, "Al12–H236": 1.77, "Al48–O99": 2.03, "Al51–H236": 1.65}, "broken_bonds_angstrom": {"Al37–O99": 3.62}}, {"eV_higher": 0.78, "net_spin_moment_mu_B": 0, "new_bonds_angstrom": {"Al12–Al51": 2.5, "Si135–H236": 1.46}}, {"eV_higher": 0.92, "net_spin_moment_mu_B": 0, "new_bonds_angstrom": {"Al5–O89": 1.85, "Al12–Si135": 2.52, "Al12–H236": 1.72, "Al27–O84": 1.94, "Al51–H236": 1.61}, "broken_bonds_angstrom": {"Al5–O99": 2.76, "Al27–O82": 3.3, "Al37–O197": 3.0}}, {"eV_higher": 1.83, "net_spin_moment_mu_B": 0, "new_bonds_angstrom": {"Al5–O89": 2.17, "Al12–Al51": 2.49, "Al12–Si135": 2.47, "O172–H236": 0.97}, "broken_bonds_angstrom": {"Al12–O120": 3.05, "Al21–O172": 3.17}}, {"eV_higher": 1.97, "net_spin_moment_mu_B": 0, "new_bonds_angstrom": {"Al5–O89": 2.07, "Al12–O102": 1.91, "Si135–H236": 1.47}}, {"eV_higher": 2.04, "net_spin_moment_mu_B": 0, "new_bonds_angstrom": {"Al12–Al51": 2.49, "Al12–Si135": 2.5, "O120–H236": 0.99}, "broken_bonds_angstrom": {"Al12–O120": 3.08}}, {"eV_higher": 2.42, "net_spin_moment_mu_B": 0, "new_bonds_angstrom": {"Al5–O89": 2.08, "Al12–Al51": 2.48, "Al12–Si135": 2.48, "O202–H236": 0.97}, "broken_bonds_angstrom": {"Al12–O120": 3.13, "Al21–O172": 2.98}}]}}, "charges_tried_and_not_held_with_the_passivant": {"r²SCAN": {"+4": "a hole lay in the stack's own filled states, wholly or in part"}}, "run_times": ["r²SCAN relaxation in our DFT code, 65 runs (234 to 236 atoms): 40 to 418 s each on 16 vCPUs (AMD EPYC, Intel Xeon).", "search of the defect's forms with the learned potential PET-MAD, 6 runs (234 to 236 atoms): 215 to 401 s each on 16 vCPUs (AMD EPYC, Intel Xeon).", "r²SCAN single point with a search for lower states in our DFT code, 13 runs (234 to 236 atoms): 67 to 219 s each on 16 vCPUs (AMD EPYC, Intel Xeon).", "r²SCAN rough single points on the proposed forms in our DFT code, 19 runs (234 to 236 atoms): 28 to 105 s each on 16 vCPUs (AMD EPYC, AMD EPYC 9755, Intel Xeon, Intel Xeon 6975P-C).", "relaxations with a learned potential, and not DFT, 27 runs (234 to 236 atoms): 7 to 26 s each on one shared H100.", "HSE06 relaxation in our DFT code, 7 runs (234 to 236 atoms): 11 to 23 s each on one H200.", "HSE06 single point with a search for lower states in our DFT code, 7 runs (234 to 236 atoms): 24 to 35 s each on one H200.", "HSE06 relaxation in our DFT code, 16 runs (234 to 235 atoms): 13 to 27 s each on one H100.", "HSE06 single point with a search for lower states in our DFT code, 11 runs (234 to 235 atoms): 24 to 50 s each on one H100.", "r²SCAN relaxation in our DFT code, 61 runs (234 to 235 atoms): 7 to 25 s each on one H100.", "r²SCAN single point with a search for lower states in our DFT code, 9 runs (234 to 235 atoms): 10 to 13 s each on one H100.", "HISS single point with a search for lower states in our DFT code, 8 runs (234 to 235 atoms): 38 to 61 s each on one H100.", "HISS single point with a search for lower states in our DFT code (235 atoms): 36 s on one H200.", "HISS single point with a search for lower states in our DFT code, 2 runs (234 atoms): 1,103 to 1,243 s each on 16 vCPUs (AMD EPYC).", "TASK single point with a search for lower states in our DFT code, 8 runs (234 to 235 atoms): 10 to 13 s each on one H100.", "TASK single point with a search for lower states in our DFT code, 3 runs (234 to 235 atoms): 71 to 187 s each on 16 vCPUs (AMD EPYC).", "r²SCAN displacements of hydrogen in our DFT code (235 atoms): 406 s on 16 vCPUs (Intel Xeon).", "HSE06 relaxation in our DFT code (236 atoms): 1,130 s on 16 vCPUs (Intel Xeon).", "HSE06 single point with a search for lower states in our DFT code (236 atoms): 691 s on 16 vCPUs (AMD EPYC)."]}